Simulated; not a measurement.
{"formula": "CoGeO3", "space_group": "C2/c", "property": "infrared spectrum", "method": {"name": "r²SCAN+U (U = 2.3 eV on Co), from the harmonic vibrations at Γ and the Born charges, with those charges from Berry phases, and with the electronic permittivity in HSE06", "program": "dft", "known_error": "In our tests of r²SCAN on 200 measured infrared and Raman lines of 41 crystals, half of the frequencies were within 1.6% and nine in ten within 7%, soft ones worst, but no intensity was compared with a measurement; none of those tests was on a magnet."}, "notes": ["In our tests HSE06's electronic permittivity was 5% below the measured one in MnO, and 7 to 25% below PBEsol+U's in four oxides.", "By symmetry, the optical modes are 14Ag + 16Bg, seen in Raman spectra alone; and 13Au + 14Bu, seen in infrared spectra alone.", "Only a few kinds of bond are examined in naming a mode's motion, so it may also stretch others.", "The lines are at their harmonic, transverse frequencies. Stability away from Γ wasn't calculated. Intensities are areas, averaged over directions and for a mole of the formula as it's written. A relative one has the largest as 100, and is null where symmetry forbids the line. Brackets give the direction of the field that is absorbed. Only the main shares of the kinetic energy are given.", "The remaining notes are on the crystal's structure and ground state.", "A real form can lie above another if it is made at high pressure or temperature. DFT can also misrank two forms, as r²SCAN puts rutile above anatase, and hcp Co above bcc.", "In our tests on oxides, the gap in r²SCAN with a U missed measured ones by 0.5 eV on average, and was about as often too wide as too narrow.", "r²SCAN+U can choose the wrong magnetic order, or give one to a crystal that really has none."], "structure": {"cell": {"a": 9.638, "b": 9.051, "c": 5.184, "beta": 101.18}, "sites": [["Co", "4e", 0, 0.0923, 0.25], ["Co", "4e", 0, 0.731, 0.25], ["Ge", "8f", 0.1984, 0.4063, 0.2875], ["O", "8f", 0.1176, 0.2564, 0.1178], ["O", "8f", 0.1172, 0.0908, 0.635], ["O", "8f", 0.139, 0.4326, 0.5931]], "relaxed_in": "r²SCAN+U (U = 2.3 eV on Co)", "starting_structure": "a measured one from the Crystallography Open Database"}, "values": {"infrared_active_lines": 27, "strongest_line_cm-1": 727, "its_intensity_km_per_mol": 556, "total_intensity_km_per_mol": 2849, "highest_polar_longitudinal_frequency_cm-1": 861, "lines": [{"frequency_cm-1": 102, "symmetry": "Bg", "relative_intensity": null, "raman_active": true, "kinetic_energy": "Ge 50%, Co 35%, O 15%"}, {"frequency_cm-1": 112, "symmetry": "Ag", "relative_intensity": null, "raman_active": true, "kinetic_energy": "Ge 77%, O 23%"}, {"frequency_cm-1": 135, "symmetry": "Bu (⊥ b)", "relative_intensity": 1, "raman_active": false, "kinetic_energy": "Co 81%"}, {"frequency_cm-1": 138, "symmetry": "Bg", "relative_intensity": null, "raman_active": true, "kinetic_energy": "Co 77%, Ge 15%"}, {"frequency_cm-1": 146, "symmetry": "Ag", "relative_intensity": null, "raman_active": true, "kinetic_energy": "Co 42%, Ge 39%, O 19%"}, {"frequency_cm-1": 149, "symmetry": "Bg", "relative_intensity": null, "raman_active": true, "kinetic_energy": "Co 74%, O 16%"}, {"frequency_cm-1": 160, "symmetry": "Bu (⊥ b)", "relative_intensity": 0, "raman_active": false, "kinetic_energy": "Co 48%, Ge 37%, O 15%"}, {"frequency_cm-1": 166, "symmetry": "Ag", "relative_intensity": null, "raman_active": true, "kinetic_energy": "Co 59%, Ge 25%, O 16%"}, {"frequency_cm-1": 168, "symmetry": "Au (∥ b)", "relative_intensity": 0, "raman_active": false, "kinetic_energy": "Ge 40%, Co 37%, O 24%"}, {"frequency_cm-1": 171, "symmetry": "Bg", "relative_intensity": null, "raman_active": true, "kinetic_energy": "O 42%, Co 37%, Ge 21%"}, {"frequency_cm-1": 194, "symmetry": "Bu (⊥ b)", "relative_intensity": 21, "raman_active": false, "kinetic_energy": "O 53%, Co 27%, Ge 20%"}, {"frequency_cm-1": 196, "symmetry": "Bg", "relative_intensity": null, "raman_active": true, "kinetic_energy": "Co 47%, Ge 36%, O 17%"}, {"frequency_cm-1": 206, "symmetry": "Au (∥ b)", "relative_intensity": 3, "raman_active": false, "kinetic_energy": "Co 67%, Ge 20%"}, {"frequency_cm-1": 224, "symmetry": "Bu (⊥ b)", "relative_intensity": 16, "raman_active": false, "kinetic_energy": "O 54%, Co 37%"}, {"frequency_cm-1": 227, "symmetry": "Bu (⊥ b)", "relative_intensity": 0, "raman_active": false, "kinetic_energy": "Co 54%, Ge 32%"}, {"frequency_cm-1": 233, "symmetry": "Ag", "relative_intensity": null, "raman_active": true, "kinetic_energy": "Co 42%, Ge 37%, O 21%"}, {"frequency_cm-1": 251, "symmetry": "Ag", "relative_intensity": null, "raman_active": true, "kinetic_energy": "O 49%, Co 33%, Ge 18%"}, {"frequency_cm-1": 251, "symmetry": "Bg", "relative_intensity": null, "raman_active": true, "kinetic_energy": "Ge 36%, O 32%, Co 32%"}, {"frequency_cm-1": 256, "symmetry": "Au (∥ b)", "relative_intensity": 0, "raman_active": false, "kinetic_energy": "O 76%, Ge 19%"}, {"frequency_cm-1": 265, "symmetry": "Bu (⊥ b)", "relative_intensity": 12, "raman_active": false, "kinetic_energy": "O 66%, Co 20%"}, {"frequency_cm-1": 266, "symmetry": "Au (∥ b)", "relative_intensity": 3, "raman_active": false, "kinetic_energy": "Ge 48%, Co 33%, O 19%"}, {"frequency_cm-1": 282, "symmetry": "Au (∥ b)", "relative_intensity": 0, "raman_active": false, "kinetic_energy": "Ge 47%, O 38%, Co 15%"}, {"frequency_cm-1": 282, "symmetry": "Bg", "relative_intensity": null, "raman_active": true, "kinetic_energy": "O 60%, Ge 20%, Co 19%"}, {"frequency_cm-1": 296, "symmetry": "Bg", "relative_intensity": null, "raman_active": true, "kinetic_energy": "O 76%, Co 22%"}, {"frequency_cm-1": 297, "symmetry": "Ag", "relative_intensity": null, "raman_active": true, "kinetic_energy": "O 54%, Ge 31%"}, {"frequency_cm-1": 313, "symmetry": "Bu (⊥ b)", "relative_intensity": 3, "raman_active": false, "kinetic_energy": "O 51%, Co 30%, Ge 19%"}, {"frequency_cm-1": 319, "symmetry": "Au (∥ b)", "relative_intensity": 0, "raman_active": false, "kinetic_energy": "O 90%"}, {"frequency_cm-1": 321, "symmetry": "Bg", "relative_intensity": null, "raman_active": true, "kinetic_energy": "O 43%, Co 29%, Ge 28%"}, {"frequency_cm-1": 334, "symmetry": "Ag", "relative_intensity": null, "raman_active": true, "kinetic_energy": "O 99%"}, {"frequency_cm-1": 361, "symmetry": "Bu (⊥ b)", "relative_intensity": 2, "raman_active": false, "kinetic_energy": "O 85%"}, {"frequency_cm-1": 376, "symmetry": "Ag", "relative_intensity": null, "raman_active": true, "kinetic_energy": "O 92%"}, {"frequency_cm-1": 382, "symmetry": "Au (∥ b)", "relative_intensity": 51, "raman_active": false, "kinetic_energy": "O 84%"}, {"frequency_cm-1": 389, "symmetry": "Bu (⊥ b)", "relative_intensity": 65, "raman_active": false, "kinetic_energy": "O 79%, Co 17%"}, {"frequency_cm-1": 394, "symmetry": "Bg", "relative_intensity": null, "raman_active": true, "kinetic_energy": "O 89%"}, {"frequency_cm-1": 398, "symmetry": "Ag", "relative_intensity": null, "raman_active": true, "kinetic_energy": "O 87%"}, {"frequency_cm-1": 412, "symmetry": "Bg", "relative_intensity": null, "raman_active": true, "kinetic_energy": "O 71%, Co 15%"}, {"frequency_cm-1": 414, "symmetry": "Au (∥ b)", "relative_intensity": 20, "raman_active": false, "kinetic_energy": "O 77%, Ge 20%"}, {"frequency_cm-1": 430, "symmetry": "Bu (⊥ b)", "relative_intensity": 20, "raman_active": false, "kinetic_energy": "O 78%"}, {"frequency_cm-1": 458, "symmetry": "Ag", "relative_intensity": null, "raman_active": true, "kinetic_energy": "O 91%"}, {"frequency_cm-1": 460, "symmetry": "Bg", "relative_intensity": null, "raman_active": true, "kinetic_energy": "O 87%"}, {"frequency_cm-1": 464, "symmetry": "Au (∥ b)", "relative_intensity": 2, "raman_active": false, "kinetic_energy": "O 99%"}, {"frequency_cm-1": 527, "symmetry": "Bu (⊥ b)", "relative_intensity": 49, "raman_active": false, "kinetic_energy": "O 80%, Ge 20%", "motion": "stretches Ge–O"}, {"frequency_cm-1": 554, "symmetry": "Ag", "relative_intensity": null, "raman_active": true, "kinetic_energy": "O 84%"}, {"frequency_cm-1": 568, "symmetry": "Bg", "relative_intensity": null, "raman_active": true, "kinetic_energy": "O 78%, Ge 21%", "motion": "stretches Ge–O"}, {"frequency_cm-1": 582, "symmetry": "Au (∥ b)", "relative_intensity": 10, "raman_active": false, "kinetic_energy": "O 85%", "motion": "stretches Ge–O"}, {"frequency_cm-1": 699, "symmetry": "Ag", "relative_intensity": null, "raman_active": true, "kinetic_energy": "O 91%", "motion": "stretches Ge–O"}, {"frequency_cm-1": 700, "symmetry": "Bu (⊥ b)", "relative_intensity": 52, "raman_active": false, "kinetic_energy": "O 91%", "motion": "stretches Ge–O"}, {"frequency_cm-1": 704, "symmetry": "Bg", "relative_intensity": null, "raman_active": true, "kinetic_energy": "O 87%", "motion": "stretches Ge–O"}, {"frequency_cm-1": 711, "symmetry": "Au (∥ b)", "relative_intensity": 30, "raman_active": false, "kinetic_energy": "O 88%", "motion": "stretches Ge–O"}, {"frequency_cm-1": 727, "symmetry": "Bu (⊥ b)", "relative_intensity": 100, "raman_active": false, "kinetic_energy": "O 83%, Ge 16%", "motion": "stretches Ge–O"}, {"frequency_cm-1": 766, "symmetry": "Ag", "relative_intensity": null, "raman_active": true, "kinetic_energy": "O 81%, Ge 19%", "motion": "stretches Ge–O"}, {"frequency_cm-1": 769, "symmetry": "Bg", "relative_intensity": null, "raman_active": true, "kinetic_energy": "O 89%", "motion": "stretches Ge–O"}, {"frequency_cm-1": 779, "symmetry": "Au (∥ b)", "relative_intensity": 9, "raman_active": false, "kinetic_energy": "O 97%", "motion": "stretches Ge–O"}, {"frequency_cm-1": 799, "symmetry": "Bg", "relative_intensity": null, "raman_active": true, "kinetic_energy": "O 92%", "motion": "stretches Ge–O"}, {"frequency_cm-1": 805, "symmetry": "Bu (⊥ b)", "relative_intensity": 16, "raman_active": false, "kinetic_energy": "O 89%", "motion": "stretches Ge–O"}, {"frequency_cm-1": 816, "symmetry": "Ag", "relative_intensity": null, "raman_active": true, "kinetic_energy": "O 92%", "motion": "stretches Ge–O"}, {"frequency_cm-1": 818, "symmetry": "Au (∥ b)", "relative_intensity": 25, "raman_active": false, "kinetic_energy": "O 85%, Ge 15%", "motion": "stretches Ge–O"}]}, "ground_state": {"method": "r²SCAN+U", "program": "dft", "energy_above_hull_meV_per_atom": 12, "magnetic_order": "antiferromagnetic"}, "notes_on_the_results": {"notes": ["The Born charges, as means over directions and each element's atoms, are 2.31 for Co, 3.38 for Ge and −1.90 for O. A line's dipole needn't follow from the mean Born charges, since their principal values run from −2.75 to −1.25 for O.", "The remaining notes are on the crystal's structure and ground state.", "Another structure of this formula, one built by analogy with a form of MnGeO₃, in space group R-3, lies 8 meV per atom below the crystal."]}, "run_times": {"this_property": ["r²SCAN+U finite-difference Γ-point phonons with their ground state (40 atoms, 45 k-points, spin-polarised): 3.2 h on 16 vCPUs (AMD EPYC).", "r²SCAN+U single point with Berry-phase polarisation, 31 runs (40 atoms, 72 k-points, spin-polarised): 3.8 to 12 min each on 16 vCPUs (AMD EPYC), summing to 5.1 h.", "HSE06 single point (40 atoms, 12 k-points, spin-polarised): 26 min on 16 vCPUs (AMD EPYC).", "HSE06 DFPT permittivity and Born charges with their ground state (40 atoms, 12 k-points, spin-polarised): 2.0 h on 32 vCPUs (AMD EPYC).", "Together these used 206 vCPU-hours."]}}